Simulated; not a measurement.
{"formula": "ZnPt3O8", "space_group": "R-3m", "property": "magnetic ground state among collinear orders", "method": {"name": "r²SCAN+rVV10", "program": "dft", "known_error": "On oxides and halides that come out as metals without a U in our tests, it told rightly whether a magnet has a net moment or is an antiferromagnet in 25 of 44, and gave moments to 32 of 38 that have no magnetic order. Its competing phases and elements may have used any of our builds. Put on one zero, their energies agreed within 0.13 meV per atom in nine of ten, but about one magnetic run in fifty ended in another state."}, "notes": ["The moments are spins alone, and a site's is that within a sphere whose radius is about 0.4 of its atom's shortest bond.", "A label such as O2 counts that element's sites, in the structure's order.", "The values with spin–orbit coupling rest on a further run, with no atom moved and the spins started along c. All the others leave it out.", "Without a U, r²SCAN+rVV10 can turn an insulating oxide or halide with moments into a metal.", "r²SCAN+rVV10 can give a metal moments that are too large, or that the real one lacks, and can choose the wrong order."], "caution": "Some of these results are doubtful; see the notes after them.", "values": {"magnetic_order": "ferromagnetic", "kind_of_order_is_decided_in_this_method": true, "net_moment_μB_per_formula_unit": 2.0, "magnetisation_T": 0.17, "site_moments_μB": {"Zn": 0.08, "Pt": 0.18, "O2": 0.19}, "spin_polarisation_at_fermi_level_percent": -100, "whole_band_gap_of_the_insulating_spin_eV": 2.15, "with_spin_orbit": {"sizes_of_spin_moments_μB": {"Pt": 0.17, "O": {"from": 0.0, "to": 0.18}}, "net_spin_moment_μB_per_formula_unit": 1.88}, "without_it_on_the_same_k_points": {"sizes_of_spin_moments_μB": {"Pt": 0.19, "O": {"from": 0.0, "to": 0.19}}, "net_spin_moment_μB_per_formula_unit": 2.0}, "list_of_orders": [{"order": "parallel spins", "energy_meV_per_magnetic_atom": 0}, {"order": "spins opposed in none of the Pt–Pt pairs at 3.11 Å, all at 4.53 Å and all at 5.49 Å", "energy_meV_per_magnetic_atom": 11.6}, {"order": "spins opposed in 1/3 of the Pt–Pt pairs at 3.11 Å, 1/3 at 4.53 Å and 1/3 at 5.49 Å (0.2 μB on only 2/3 of the Pt)", "energy_meV_per_magnetic_atom": 43}, {"order": "spins opposed in 2/3 of the Pt–Pt pairs at 5.49 Å (0.2 μB on only 1/3 of the Pt)", "energy_meV_per_magnetic_atom": 53}]}, "structure": {"cell": {"a": 6.211, "c": 12.484}, "sites": [["Zn", "3a", 0, 0, 0], ["Pt", "9e", 0.5, 0, 0], ["O", "6c", 0, 0, 0.2561], ["O", "18h", 0.1599, 0.8401, 0.593]], "relaxed_in": "r²SCAN+rVV10", "starting_structure": "a calculated one from the Alexandria database"}, "ground_state": {"method": "r²SCAN+rVV10", "program": "dft", "energy_above_hull_meV_per_atom": 160}, "notes_on_the_results": {"notes": ["By their coarse meshes of k-points, the list's energies can be several meV off.", "The polarisation is averaged over about 0.1 eV, and is negative since it favours the minority spin.", "This is the lowest state found from 13 collinear starts. The list's distances and energies, per Pt, are from rougher runs with fewer k-points, on the structure relaxed from parallel spins. With the two compared states relaxed and with the full k-points, the best other state lies 11.6 meV per Pt higher. The list leaves out further states, from +53 up.", "It is a half-metal, with its gap in the majority spin."]}}